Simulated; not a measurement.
{"step": "Al(C2H5)3* + TiF4* → Al(C2H5)3F* + TiF3*", "face": "Al₃Ti(110)", "about": "Part of a network of reactions for the thermal atomic layer deposition of Al3Ti on itself. The slab was cut from the crystal at rev-vdW-DF2's lattice (a = 3.833, c = 8.610 Å), and is 8.1 Å thick, with its lowest 57% of atoms held and Al outermost. In rev-vdW-DF2 it had the lowest surface energy of 23 endings of 9 low-index faces that aren't polar, each in its smallest cell, at chemical potentials midway between those of the film's equilibria with its two neighbouring solids. In rev-vdW-DF2's tests of this slab with Cl, CO and an adatom, a finer k-mesh than the energies' moved an energy of adsorption by up to 0.03 eV (1.9%), a wider cell (where the site was the same) by 0.007 eV (0.5%), and more held layers by 0.07 eV (4.5%), where the percentages are of those energies' mean size.", "method": "Plane-wave PAW DFT in our DFT code. rev-vdW-DF2 made the structures and vibrations, from starts that learned potentials proposed, and r²SCAN+rVV10, optB88-vdW and RPBE are single points on those structures. optB88-vdW is close kin to rev-vdW-DF2, so their agreement shows little, and RPBE has no dispersion, so it binds large fragments too weakly. A star marks what is adsorbed. Each fragment is alone in its cell on a clean face, where a film that grows is crowded and rough. Energies are electronic, with no zero-point energy unless they say so. The slab is Al88Ti24, with its lowest 64 atoms held, in a cell of 1.87 nm² by 27.5 Å, with a dipole correction. Its k-mesh is 2×2 shifted for structures and 2×2 shifted for energies, which are extrapolated from a Gaussian smearing of 0.2 eV. Each energy had a search for lower electronic states. rev-vdW-DF2's also tested for a magnet, and the other methods have spin only where it found one. Wavenumbers are with the slab held still, so by the reduced mass the stretch of a bond to one of its atoms is too low, by up to about half where that atom is much the lighter. Reactants and products are each at their lowest found, and apart, from runs that aren't among those timed here. For a metal complex that any cycle doses, a whole silane, H2, O2, O3 and N2O, that is only among the forms in which it lands from the gas. Atoms count as bonded within 1.22 times the sum of their covalent radii plus 0.1 Å, and hollows of different stacking aren't told apart.", "search": "The learned potential PET-MAD began 36 scans and 80 guesses with the bonds half made, and refined the lowest. Another learned potential climbed from 32 copies of the lowest tops. DFT tried 2 of the lowest paths, and a lower one may exist. Moves between sites and conformers are taken to be faster than the step. One calculator jumped between all these structures, which is the likely cause of any warning on its trajectory's energy.", "known_errors": ["Against 15 barriers of small molecules on Ru, Rh, Ir and NiAl, derived from measurements (three are those of functionals that match molecular beams, one of them RPBE), the mean absolute error was 0.41 eV (46% of the mean size) in rev-vdW-DF2, 0.50 (55%) in r²SCAN+rVV10, 0.35 (39%) in optB88-vdW and 0.16 (18%) in RPBE. On average rev-vdW-DF2 put the 7 from the gas 0.56 eV (77%) too low, the 5 splittings on the surface 0.29 eV (31%) too low and the 3 recombinations 0.28 eV (22%) too high. In rev-vdW-DF2, 29 differences between them of over 0.2 eV (0.87 on average) were 58% off, and 86% had the right sign. So rev-vdW-DF2 missed our pass mark (0.2 eV and 25%, with differences under 50% off and 85% right in sign). RPBE met it. Trends between faces are barely tested. No measured case had a halogen, a precursor or a large ligand, or was on Mo or a silicide.", "In all 26 whole reactions that were checked against tabulated enthalpies (of metal halides, carbonyls and RuO₄), all four methods put the way from the gaseous precursor to the film too far uphill, by a mean 1.6 to 1.9 eV a molecule (47% to 57% of the mean size). Their spread doesn't show this error, and how it's shared among the steps is unknown.", "A random 162 steps were searched again on PET-MAD alone, about three times as hard and from another seed. In rev-vdW-DF2 its top was over 0.1 eV lower (about 14% of a typical barrier) in 24, and that much higher in 11. Only 10 of the lower ones were converged saddles that lead to the products, and those were at most 0.5 eV lower.", "As a test of the program alone, VASP made r²SCAN+rVV10 single points on the same structures for 1099 steps of smaller fragments without spin. Its barriers differed from our DFT code's by a mean 0.004 eV (0.6% of their mean size), and by at most 0.03."], "outcome": "On the lowest proposed path DFT couldn't converge this step's saddle, so the barrier is only an estimate, which may be too high or too low. The top is no stationary point: DFT relaxed it with its reacting coordinates held where PET-MAD's path was highest, and with springs on any other bond within the adsorbate that was about to part. Its distances from the slab were held too, as a first relaxation slid away from that point or was otherwise unsound. ", "in_rev-vdW-DF2": {"apart": {"TiF4*": "Ti to 4 Al and 1 Ti; F to 1 Al (×4)", "Al(C2H5)3F*": "F to 1 Al", "TiF3*": "Ti to 4 Al and 1 Ti; F to 1 Al (×3)"}, "at_the_top": {"bonds_to_the_slab_Å": {"Ti23–Ti(s)": [2.65], "Ti23–Al(s)": [2.79, 2.88, 2.88, 3.09], "F24–Al(s)": [1.87], "F25–Al(s)": [1.84], "F26–Al(s)": [1.86], "F27–Al(s)": [2.04, 2.3]}, "own_bonds_Å": {"Al1–C2": 1.98, "C2–C5": 1.54, "Al1–C9": 2.01, "C9–C12": 1.53, "Al1–C16": 1.99, "C16–C19": 1.54, "Ti23–F24": 2.02, "Ti23–F25": 2.03, "Ti23–F26": 1.97, "Al1–F27": 1.85}, "bader_charge_e": -2.21, "bader_charges_e": {"Al1": 2.32, "C2": -0.64, "C5": 0.04, "C9": -0.62, "C12": 0.04, "C16": -0.64, "C19": 0.03, "Ti23": 1.26, "F24": -0.87, "F25": -0.86, "F26": -0.84, "F27": -1.0}, "work_function_eV": {"clean": 4.31, "with_it": 4.62}, "d_band_centre_of_the_bonded_atoms_when_clean_eV": 1.23, "largest_move_of_a_slab_atom_Å": 0.12, "wavenumbers_cm-1": "96i 20 36 39 51 59 68 71 73 91 110 111 122 141 149 155 157 169 196 203 212 218 225 251 286 305 325 332 341 403 426 437 447 481 558 580 610 632 739 814 878 893 906 925 931 970 979 1014 1079 1171 1173 1198 1209 1212 1353 1361 1366 1390 1392 1417 1434 1441 1448 1451 1453 1460 2844 2876 2881 2888 2906 2918 2920 2921 2938 2951 2964 2967 2975 2979 3003"}}, "notes": ["Al(C2H5)3* has no energy, as it relaxed to Al(C2H5)* + 2 C2H5*.", "Whatever has over nine atoms other than H is in a wider cell than the rest. Each energy is taken against its own cell's clean slab."], "doubts": ["Some of these results are doubtful; see the notes after them."], "notes_on_the_results": {"doubts": ["TiF3* has a moment in r²SCAN+rVV10 that differs from rev-vdW-DF2's by over 2 μB, so that energy may include the slab's own magnetism."]}, "run_times": ["a search for a fragment's poses with the learned potential PET-MAD (134 atoms): 2,201 s on 16 vCPUs (AMD EPYC).", "a search for a step's saddles with the learned potential PET-MAD (139 atoms): 5,057 s on 16 vCPUs (AMD EPYC).", "rev-vdW-DF2 search for a saddle and its ends in our DFT code, with the learned potential PET-MAD choosing the steps (139 atoms): 5,305 s on 16 vCPUs (AMD EPYC).", "rev-vdW-DF2 relaxation of a slab in our DFT code (112 atoms): 39 s on 16 vCPUs (AMD EPYC).", "rev-vdW-DF2 single point on a slab in our DFT code, with a search for lower electronic states, 3 runs (112 to 139 atoms): 21 to 512 s each on 16 vCPUs (AMD EPYC, Intel Xeon).", "r²SCAN+rVV10 single point on a slab in our DFT code, with a search for lower electronic states, 2 runs (112 to 139 atoms): 121 to 165 s each on 16 vCPUs (AMD EPYC).", "optB88-vdW single point on a slab in our DFT code, with a search for lower electronic states, 2 runs (112 to 139 atoms): 41 to 65 s each on 16 vCPUs (AMD EPYC, Intel Xeon).", "RPBE single point on a slab in our DFT code, with a search for lower electronic states, 2 runs (112 to 139 atoms): 27 to 79 s each on 16 vCPUs (AMD EPYC, Intel Xeon).", "searches for saddles and their ends with a learned potential, and not DFT (139 atoms): 53 s on one shared H100.", "rev-vdW-DF2 relaxation of a held top in our DFT code, with the learned potential PET-MAD choosing the steps (139 atoms): 323 s on 16 vCPUs (AMD EPYC).", "rev-vdW-DF2 force constants of an adsorbate by finite differences in our DFT code, 5 runs (139 atoms): 1,180 to 2,303 s each on 16 vCPUs (AMD EPYC, Intel Xeon)."]}